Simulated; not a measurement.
{"formula": "BaPaBr6", "space_group": "C2/m", "property": "relaxed structure and formation energy", "method": {"name": "r²SCAN+rVV10", "program": "dft", "known_error": "On compounds of Pa to Cm in our tests, with or without rVV10, it missed over 50 measured formation enthalpies by 0.07 to 0.08 eV per atom and 147 volumes by 2.2% on average. Its competing phases and elements may have used any of our builds. Put on one zero, their energies agreed within 0.13 meV per atom in nine of ten, but about one magnetic run in fifty ended in another state."}, "notes": ["The values with spin–orbit coupling rest on a further run, with no atom moved and the spins started along c. All the others leave it out. With Pa to Cm we haven't tested the coupling's effect on the formation energy against measurement, and it can differ much between functionals and between programs.", "The hull is built from a list of measured and predicted phases of these elements, in the same method. Most of those were relaxed by a learned potential and then loosely by DFT, which in a few left the potential's cell as it was.", "In our tests the cohesive energies of Th to Cm missed by up to 1 eV per atom.", "A label such as Br1 counts that element's sites, in the structure's order.", "The formation energy is relative to bcc Ba, tetragonal Pa and solid Br₂.", "Our list of phases has no other structure of this formula, so none was compared.", "Few compounds of Pa have been made, so a missing competing phase is likelier than usual.", "A partly filled 5f shell has several states in r²SCAN, and a calculation can end in one that is up to 0.1 eV per atom above the lowest, with another gap and another ranking of the magnetic orders.", "The moments on protactinium are the spins alone, without the orbital moment, which opposes the spin and is usually as large or larger. The real moments on protactinium, and their order, may be quite different, or they may vanish.", "Protactinium has no stable isotope, so this crystal is radioactive.", "With spin–orbit coupling a gap in r²SCAN+rVV10 is usually too narrow, so it needn't be nearer the real one than the gap without.", "r²SCAN+rVV10 can choose the wrong magnetic order, or give one to a crystal that really has none."], "caution": "Some of these results are doubtful; see the notes after them.", "structure": {"cell": {"a": 7.718, "b": 11.376, "c": 7.223, "beta": 104.54}, "sites": [["Ba", "2a", 0, 0, 0], ["Pa", "2d", 0, 0.5, 0.5], ["Br", "4i", 0.225, 0, 0.6858], ["Br", "8j", 0.1868, 0.3292, 0.7541]], "relaxed_in": "r²SCAN+rVV10", "before_relaxation": {"source": "a calculated one from the Alexandria database", "space_group": "C2/m", "cell": {"a": 7.709, "b": 12.803, "c": 7.528, "beta": 105.06}, "sites": [["Ba", "2a", 0, 0, 0], ["Pa", "2d", 0, 0.5, 0.5], ["Br", "4i", 0.2468, 0, 0.7087], ["Br", "8j", 0.2038, 0.3469, 0.7335]]}}, "values": {"formation_energy_eV_per_atom": -1.957, "energy_above_hull_meV_per_atom": 57, "cohesive_energy_eV_per_atom": 4.2, "band_gap_eV": 1.16, "gap_is_direct": true, "least_direct_gap_eV": 1.16, "density_g_per_cm3": 4.59, "volume_Å3_per_atom": 38.36, "magnetic_order": "ferromagnetic", "kind_of_order_is_decided_in_this_method": false, "net_moment_μB_per_formula_unit": 1.0, "formation_energy_with_spin_orbit_eV_per_atom": -1.953, "band_gap_with_spin_orbit_eV": 0.98, "dimensions_of_bonding": 2, "is_polar": false, "nearest_neighbours_Å": {"Pa–Br": 2.78, "Ba–Br": 3.19}, "neighbours": {"Ba": "6 Br (2 at 3.19 and 4 at 3.26 Å) [BaBr₆ octahedron, angles 73 to 107°]", "Pa": "6 Br (2 at 2.78 and 4 at 2.81 Å) [PaBr₆ octahedron]", "Br1": "1 Pa at 2.78 Å and 1 Ba at 3.19 Å", "Br2": "1 Pa at 2.81 Å and 1 Ba at 3.26 Å"}, "lowest_mixture_of_other_formulas": [{"formula": "PaBr4", "space_group": "I4_1/a", "share_of_atoms": 0.625, "formation_energy_eV_per_atom": -1.688, "structure_is_by_analogy": true}, {"formula": "BaBr2", "space_group": "Pnma", "share_of_atoms": 0.375, "formation_energy_eV_per_atom": -2.556, "structure_is_from": "the Materials Project"}], "energy_above_that_mixture_meV_per_atom": 57}, "notes_on_the_results": {"notes": ["DFT reaches this structure both by itself and after a learned potential has taken the relaxation's first steps. No distortion of lower symmetry was looked for, except any that an order of spins or orbitals brings, so the crystal may be unstable against one.", "Another state ties with parallel spins, which are shown by convention.", "The lowest orders that were compared lie within 1 meV per magnetic atom of each other, so in this method the crystal would order only below about 10 K, if at all, unless other pairs of spins couple more strongly.", "Through its 6 Br, Ba shares edges with 2 Pa, and corners with 2 Pa. Through its 6 Br, Pa shares edges with 2 Ba, and corners with 2 Ba.", "The strongest bonds, judged by their lengths, form layers, and the shortest contact between those is Br–Br at 3.80 Å.", "The PaBr₄ in the mixture lies 4 meV per atom below a measured form, which is in space group I4_1/amd (COD 1527192).", "The magnetic order is undecided, since the lowest states are too close to rank with confidence.", "The gap depends on the order: in r²SCAN+rVV10 and on the same k-points, another state, with opposed spins and no net moment, has a gap that is 0.07 eV wider.", "The band gap is direct, at the zone-boundary point k = (0, 0, 0.5). Both edges of the gap belong to the majority spin. The valence bands are as high at Γ, to within 0.01 eV. r²SCAN puts the filled 5f levels of protactinium too high and the empty ones too low, so the real gap may be much wider than r²SCAN's, as it was by 1.5 to 2 eV in our tests of three dioxides. Here k is in the reciprocal axes of the conventional cell."]}, "run_times": {"relaxation_and_ground_state": ["The learned potential PET-MAD, first guess at the structure, which DFT may not use (8 atoms): 13 s on 4 vCPUs (AMD EPYC).", "r²SCAN+rVV10 single point, 12 runs: from 8 s (8 atoms, 3×3×3 k-mesh, light settings) to 39 s (8 atoms, 30 k-points, spin-polarised) on 4 vCPUs (Intel Xeon), summing to 3.4 min.", "r²SCAN+rVV10 single point, 6 runs (spin-polarised, light settings): from 6 s (16 atoms, 18 k-points) to 19 s (16 atoms, 32 k-points) on 16 vCPUs, summing to 72 s.", "r²SCAN+rVV10 relaxation, 5 runs (spin-polarised): from 8 s (8 atoms, 3×3×3 k-mesh, 2 steps) to 33 s (16 atoms, 64 k-points, 2 steps) on 16 vCPUs (Intel Xeon), summing to 90 s.", "r²SCAN+rVV10 single point with band energies, 2 runs (8 atoms, 128 k-points, spin-polarised): 16 s (bands at 33 k-points) and 35 s (bands at 76 k-points) on 16 vCPUs.", "r²SCAN+rVV10 single point with band energies (8 atoms, 3×3×3 k-mesh, bands at 16 k-points, spin-polarised): 24 s on 4 vCPUs (Intel Xeon).", "r²SCAN+rVV10+SOC single point with band energies, 2 runs (8 atoms, 3×3×3 k-mesh): 17 s (bands at 16 k-points) and 19 s (with a search for the band edges over many further k-points) on 16 vCPUs (Intel Xeon).", "Together these used 83 vCPU-minutes."]}}